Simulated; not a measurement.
{"formula": "FeSi2", "space_group": "Cmce", "property": "point defect", "of": {"defect": "B on Si's site", "site": ["Si", "16g", 0.1267, 0.0444, 0.727]}, "method": {"name": "HSE06 supercell at one k-point, with the atoms relaxed from where r²SCAN left them after a search in PBEsol, and corrected for its size, with r²SCAN's changes of energy in a larger supercell of 144 atoms", "program": "VASP 6.6.1, with our DFT code for the band gap and the permittivities, and pydefect 0.10.1 for the correction", "known_error": "Only two deep acceptors' levels were checked, which were 0.06 and 0.13 eV deeper than measured; those tests had no larger supercell and no relaxation in the hybrid."}, "notes": ["Only the nearest neighbours are listed, so longer bonds may be left out. An element's sites are numbered in the order in which the structure lists them.", "HSE06 may make the gap of a non-magnetic compound of Fe far too wide, as it does pyrite's by over 1 eV, so levels may lie nearer one edge or both than is given.", "The remaining notes are on the crystal's structure and ground state.", "In an intermetallic compound, boride, carbide or silicide of a transition metal, the gap in r²SCAN can be too wide as well as too narrow."], "caution": "Some of these results are doubtful; see the notes after them.", "values": {"host_band_gap_eV": 1.62}, "structure": {"cell": {"a": 9.815, "b": 7.704, "c": 7.755}, "sites": [["Fe", "8d", 0.2168, 0, 0], ["Fe", "8f", 0, 0.1932, 0.1878], ["Si", "16g", 0.1267, 0.0444, 0.727], ["Si", "16g", 0.1282, 0.2265, 0.4506]], "relaxed_in": "r²SCAN", "starting_structure": "a measured one from the Crystallography Open Database"}, "ground_state": {"method": "r²SCAN", "program": "our DFT code", "energy_above_hull_meV_per_atom": 0, "magnetic_order": "none"}, "notes_on_the_results": {"notes": ["Charges from +1 to −1 were calculated, in a supercell of 72 atoms whose images lie 9.8 Å apart. There, at one mean-value k-point, away from Γ, VASP relaxed 36 defect structures with PBEsol, and then, with r²SCAN, the best at each charge that the defect held. A relaxation stops, often at its first step in the second functional, once it is predicted to gain under 4 meV more in the first or 8 meV in the second, and that gain is counted. One that runs out of steps may have up to 50 meV left. The size correction (after Kumagai and Oba) uses a static permittivity of 38 to 40 by axis. Each of two sites of Si had its own search through the charges. The numbers here are for the site Si1, on which the defect costs least in r²SCAN, to within 0.05 eV, at a charge of 0.", "VASP then relaxed the perfect cell and three of the defect's structures in HSE06, on the same lattice. The perfect cell's atoms moved by up to 0.02 Å, which gained 0.04 eV, and the defect's structures were given the same moves beforehand. The valence-band top is the perfect cell's highest level, moved by r²SCAN's step from its k-point to the true top. The gap of 1.62 eV is HSE06's by our DFT code on r²SCAN's structure, plus the 0.02 eV by which relaxing widened it at the cell's k-point.", "With r²SCAN, VASP also relaxed the states that are stable or nearly so in a larger supercell, of 144 atoms whose images lie 12.5 Å apart, and corrected them likewise. That changed their energies by 0.00 eV at 0 and −0.03 eV at −1. HSE06 wasn't run in that cell, and its energies at those charges are given the same changes.", "As the Fermi level rises through the gap, the defect's charge seems to go from 0 to −1. (0/−1) isn't settled, and came out 0.67 eV above the valence-band top and 0.95 eV below the conduction-band bottom. No positive state was found to be stable in the gap.", "Counting from the valence-band top, the study from r²SCAN's energies, in HSE06's gap of 1.60 eV on r²SCAN's structure, has (0/−1) at 0.30 eV.", "At a charge of −1, it has 4 Fe at 2.23 to 2.41 Å and 5 Si at 2.32 to 2.53 Å, where Si had 4 Fe at 2.31 to 2.40 Å and 5 Si at 2.44 to 2.57 Å. At a charge of 0, with one unpaired electron, it has 4 Fe at 2.21 to 2.40 Å and 5 Si at 2.30 to 2.51 Å, where Si had 4 Fe at 2.31 to 2.40 Å and 5 Si at 2.44 to 2.57 Å.", "At a charge of +1 it can rearrange, but the best such structure that was found misses being stable by 0.50 eV where it comes nearest: it has 3 Fe at 2.07 to 2.11 Å and 2 Si at 2.12 to 2.15 Å, where Si had 4 Fe at 2.31 to 2.40 Å and 5 Si at 2.44 to 2.57 Å (of which 1 Fe is now 2.97 Å away and 3 Si are now 2.82 to 2.94 Å away), and lies 0.6 Å off the site.", "The defect's own relaxation in HSE06 gained 0.03 eV at +1, 0.02 eV at 0 and 0.00 eV at −1.", "The following capture's numbers are only for information, and aren't settled, since its level isn't. At a charge of 0 the defect can capture an electron from the conduction-band bottom, which frees 0.95 eV. The atoms then move, by 1.0 amu^½ Å in mass-weighted distance, and give 0.25 eV to phonons, so the emission peaks at 0.70 eV. Of that relaxation, 0.04 eV is the correction for the cell's size, mostly for the ions' polarisation beyond it. The motion and its forces are only those within the cell. By the forces that set off that motion, the phonons' mean energy is 47 meV, and so the Huang–Rhys factor is 5.2. That makes the band 0.25 eV wide at half its height in the cold, and 0.30 eV at 300 K. The two states' parabolas cross 0.50 eV up, which is the classical barrier to capture without light. Any error in HSE06's gap passes into these energies.", "At a charge of 0 the host's own atoms have taken moments in the hybrid, which the runs without spin lack. That can make it far too stable, so these levels and energies can't be trusted.", "The levels on the other site are only for information, and are from r²SCAN's energies in the first supercell, counted from HSE06's valence-band top. On Si2 it costs 0.10 eV more in mid-gap, and has (+1/0) at 0.24 eV; (0/−1) at 0.28 eV."]}, "run_times": {"this_property": ["Our DFT code, r²SCAN single point (24 atoms, 36 k-points): 13 s on 4 vCPUs (AMD EPYC).", "Our DFT code, HSE06 single point with band energies (24 atoms, 64 k-points, bands at 4 k-points): 3.9 min on 16 vCPUs (AMD EPYC).", "Our DFT code, r²SCAN single point with band energies (24 atoms, 64 k-points, bands at 4 k-points): 18 s on 4 vCPUs (AMD EPYC).", "Our DFT code, r²SCAN DFPT Γ-point phonons, permittivity and Born charges with their ground state (24 atoms, 72 k-points, further k-points of its own for the field's response): 91 s on 16 vCPUs (AMD EPYC).", "pydefect, finite-size charge corrections, 57 runs: 2 to 5 s each on 4 vCPUs, summing to 2.5 min.", "Its runs, timed or not, include those on the perfect crystal, and the semilocal search for the defect's structures."]}}